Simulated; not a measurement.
{"property": "hyperfine couplings of a paramagnetic defect, as ESR and ENDOR would see them", "host": "monoclinic HfO₂", "formula": "HfO2", "defect": "In on a site of Hf next to N on a site of O", "symbol": "In_Hf–N_O", "charge": 3, "spin_S": "1/2", "lies_on": "site 2 of O's 2 kinds (3 Hf at a mean 2.08 Å in the crystal)", "method": "Every coupling is calculated by DFT, and not measured, in the plane-wave PAW program VASP 6.6.1 (a patched build), with the tensors as in Szász, Hornos, Marsman and Gali (Phys. Rev. B 88, 075202). Each is under its method's name: the screened hybrid HSE06; DD-PBE0, an unscreened hybrid with a share of 1/ε∞ = 0.22 of exact exchange (with ε∞ from r²SCAN in our DFT code); the meta-GGA r²SCAN; or the GGA PBEsol. With less exact exchange a trapped carrier tends to spread further. The cell has 144 sites, on r²SCAN's lattice from our DFT code, with the Γ point alone, a cutoff of 400 eV and the PAW files Hf_sv, In_d, N and O. The starting structure and the spin came from an earlier search over sites, shapes and spins, in r²SCAN and HSE06 in our DFT code. HSE06 relaxed it at that spin, aiming at forces under 0.05 eV/Å. Each method was then made self-consistent at that one structure and spin, from HSE06's orbitals. The contact term includes VASP's perturbative term for the core's polarisation at N and O, which VASP finds with a GGA's potential in every method. It leaves out the frozen core's polarisation at Hf and In. No quadrupole coupling is given for Hf, as the field gradient there depends too much on the PAW file or on spin–orbit coupling. The calculation is scalar-relativistic, with no spin–orbit coupling, and so has no g shift and no orbital term. It has no vibrations either. Nuclear spins, moments and abundances are from EasySpin's table, after Stone (IAEA INDC(NDS)-0658 and 0650).", "lab_check": "For nuclei other than transition-metal guests' own, the method passed its check against 73 measured couplings of 45 centres: HSE06's median error in a coupling's size was 7%, with 65 within 30%. DD-PBE0's was 7%, r²SCAN's 10% and PBEsol's 19%. HSE06's median error in 16 measured quadrupole couplings' sizes was 8%, and 58 of 71 centres had the point group of their source's model. Signs weren't checked, and many of the measured values were read from abstracts or from others' tables. Another 8 measured centres have no finished calculation.", "known_error": "In tests in HSE06 on a few centres, the largest coupling of the atom with the most spin changed by up to 7% in a cell twice as large (5 centres, in SiC, AlN, Si₃N₄ and HfO₂), by up to 3% with a higher cutoff and finer grids (9 centres), and by under 1% when relaxed further (10). In the first two of those tests, weaker couplings changed by up to 11% and 6%. All of those were at the Γ point. For five more centres in smaller cells of InGaZnO₄, In₂O₃ and ZnO, three of them at a mean-value point, the higher cutoff and finer grids changed none by over 4%. In narrower gaps the spin reaches further, and the errors are larger: for Se⁺ in Si, in PBEsol, 512 sites on a mesh changed the nearest Si's coupling by about 20%, and a weaker one by over a factor of two. Each PAW file was tested on a few small radicals or free ions, against all-electron X2C in PySCF in the same functional, with the coupling's operator by our own code. Each isotope below has VASP's error in a for the worst test with s-like spin, and for the worst with pure p or d spin, whose a comes from polarisation alone, where there was such a test. Those errors are percentages of the all-electron HSE06 value, and a positive one lies on the side away from zero. With p or d spin, much of r²SCAN's and PBEsol's difference from HSE06 in a is this error in the core's treatment, so b and the atoms' spins compare the functionals more fairly. The field gradients weren't tested in that way. Quadrupole couplings of B, Zn, Ga, Ge and In may be somewhat off. Searching 61 defects again, with three times the random moves, found a lower state at 7 of their 183 stable charges (4%).", "definitions": "Couplings are for H = S·A·I, with the state's whole spin S, and include the sign of the isotope's magnetic moment. The isotropic part a is the contact term. The axial part b is half of the dipolar principal value of largest size, so an axial tensor has a + 2b along its axis and a − b across it. At g = 2, 28.0 MHz splits a line by 1 mT. Vzz is the electric field gradient's principal value of largest size, and η is |Vxx − Vyy|/|Vzz|. In the methods other than HSE06, b and Vzz are from the principal values whose axes lie nearest to HSE06's. An atom's spin is the net spin, in electrons, of all the space that is nearer to it than to any other atom, so a vacancy's is shared among its neighbours. The parts by angular momentum are those within its PAW sphere, which misses much of a diffuse orbital and can take in some of a neighbour's. Places are in Å from the defect's middle. They and the axes are in the Cartesian frame of the primitive cell below. A small v is a vacancy.", "structure_in_HSE06": {"in_words": "One In lies on a 7-fold site of Hf, with 6 O at 2.07 to 2.26 Å. One N lies between the sites, with 2 O at 1.34 to 1.37 Å and 2 Hf at 2.43 to 2.58 Å. A 3-fold site of O is empty, 2.30 Å from the In and 2.16 Å from the N. Those two atoms are 2.93 Å apart.", "atoms_as_element_x_y_z_spin": ["In -0.61 -1.17 -0.92 0.00", "N 0.40 1.47 -0.14 0.66", "O 0.63 0.69 -1.21 0.17", "O 0.94 2.69 -0.42 0.11", "O -1.26 -2.52 -2.33 0.00", "O 1.25 -1.94 -0.44 0.00", "O -1.89 0.15 0.25 0.00", "O -1.66 -2.57 0.38 0.00", "Hf -1.05 1.37 1.81 0.00", "O -1.58 0.11 -2.51 0.01", "Hf 2.16 -1.49 1.36 0.00", "O -0.09 0.35 3.35 0.00", "O 0.70 2.42 2.15 0.01", "O -1.70 2.77 0.36 0.02", "Hf 2.66 1.61 -1.37 0.00", "O 0.72 -2.73 2.07 0.00", "O -1.16 2.76 -2.24 0.00", "O 2.60 0.06 2.69 0.00", "O 3.07 0.15 0.11 0.01"]}, "spin_on_all_atoms_by_element": {"HSE06": {"Hf": 0.01, "In": 0.0, "N": 0.66, "O": 0.33}, "DD-PBE0": {"Hf": 0.02, "In": 0.0, "N": 0.65, "O": 0.33}, "r²SCAN": {"Hf": 0.02, "In": 0.0, "N": 0.64, "O": 0.34}, "PBEsol": {"Hf": 0.03, "In": 0.0, "N": 0.59, "O": 0.38}}, "isotopes": {"¹⁴N": {"I": "1", "γ/2π_MHz/T": 3.078, "Q_barn": 0.02044, "natural_abundance_percent": 99.632, "tests_on_radicals": {"with s-like spin": {"all_electron_a_in_HSE06_MHz": 127, "VASP's_error_percent": {"HSE06": 2, "r²SCAN": 13, "PBEsol": 5}}, "with pure p spin": {"all_electron_a_in_HSE06_MHz": 26.2, "VASP's_error_percent": {"HSE06": 6, "r²SCAN": 67, "PBEsol": 22}}, "VASP's_error_in_b_in_HSE06_percent": 3}}, "¹¹⁵In": {"I": "9/2", "γ/2π_MHz/T": 9.386, "Q_barn": 0.77, "natural_abundance_percent": 95.71, "tests_on_radicals": {"with s-like spin": {"all_electron_a_in_HSE06_MHz": 3007, "VASP's_error_percent": {"HSE06": -3, "r²SCAN": 0, "PBEsol": 1}}, "with pure p spin": {"all_electron_a_in_HSE06_MHz": -489, "VASP's_error_percent": {"HSE06": -3, "r²SCAN": 2, "PBEsol": -2}}, "VASP's_error_in_b_in_HSE06_percent": 0}}, "¹⁷O": {"I": "5/2", "γ/2π_MHz/T": -5.774, "Q_barn": -0.0256, "natural_abundance_percent": 0.038, "tests_on_radicals": {"with s-like spin": {"all_electron_a_in_HSE06_MHz": -275, "VASP's_error_percent": {"HSE06": 3, "r²SCAN": 15, "PBEsol": 6}}, "with pure p spin": {"all_electron_a_in_HSE06_MHz": -58.8, "VASP's_error_percent": {"HSE06": 5, "r²SCAN": 69, "PBEsol": 19}}, "VASP's_error_in_b_in_HSE06_percent": 2}}, "¹⁷⁷Hf": {"I": "7/2", "γ/2π_MHz/T": 1.728, "Q_barn": 3.37, "natural_abundance_percent": 18.6, "tests_on_radicals": {"with pure d spin": "none", "with s-like spin": {"all_electron_a_in_HSE06_MHz": 511, "VASP's_error_percent": {"HSE06": 10, "r²SCAN": 10, "PBEsol": 12}}, "VASP's_error_in_b_in_HSE06_percent": -7}}}, "about_the_shells": "No symmetry was imposed on the runs. The approximate point group has those of the crystal's operations that keep the nearby atoms within 0.07 Å (0.2 Å in a flexible network, if its bonds match), and the main spins and their couplings within 15%, in HSE06 or on a mesh if one was run. Spins and tensors are averaged over it, since the supercell and its k-point often have less symmetry than the defect. Where they split like nuclei by more than that, the group found is too low. A shell is the nuclei of one element that lie about as far from the defect's middle and whose principal values match within about 5% of the largest, by symmetry or by chance. Its values are their mean, and its place, neighbours and axis are those of one of them. Only the defect's own atoms, those with the most spin and the most strongly coupled are given, and none that lies nearly as close to the defect's image in the next cell. The values are for one frozen structure, whose spin can be gathered on fewer atoms than ESR finds. A real centre that hops or tunnels between like distortions shows their average, and one on another of the host's sites may differ.", "approximate_point_group": "C1", "shells": [{"nucleus": "¹⁴N", "count": 1, "role": "the defect's own and the one with the most spin in HSE06", "place_Å": "0.40 1.47 -0.14", "neighbours": "2 O at 1.34 to 1.37 Å and 2 Hf at 2.43 to 2.58 Å", "spin_on_each_atom": {"HSE06": 0.658, "DD-PBE0": 0.652, "r²SCAN": 0.641, "PBEsol": 0.588}, "spin_in_its_sphere_in_HSE06": {"s": 0.023, "p": 0.482}, "isotropic_a_MHz": {"HSE06": 42.1, "DD-PBE0": 39.7, "r²SCAN": 58.1, "PBEsol": 23.9}, "core's_part_of_a_in_HSE06_MHz": -40.5, "axial_b_MHz": {"HSE06": 40.9, "DD-PBE0": 40.5, "r²SCAN": 40.9, "PBEsol": 35.8}, "principal_values_in_HSE06_MHz": [124, 2.03, 0.39], "axis_of_b_in_HSE06": "0.87 -0.30 0.39", "quadrupole_coupling_eQVzz/h_MHz": {"HSE06": 4.96, "DD-PBE0": 4.96, "r²SCAN": 4.98, "PBEsol": 4.86}, "η_in_HSE06": 0.4}, {"nucleus": "¹¹⁵In", "count": 1, "role": "the defect's own", "place_Å": "-0.61 -1.17 -0.92", "from_the_nearest_atom_with_the_most_spin_Å": 2.93, "neighbours": "6 O at 2.07 to 2.26 Å", "spin_on_each_atom": {"HSE06": -0.001, "DD-PBE0": -0.001, "r²SCAN": -0.001, "PBEsol": 0.0}, "isotropic_a_MHz": {"HSE06": -7.25, "DD-PBE0": -7.17, "r²SCAN": -9.04, "PBEsol": -8.35}, "axial_b_MHz": {"HSE06": 0.48, "DD-PBE0": 0.48, "r²SCAN": 0.5, "PBEsol": 0.49}, "principal_values_in_HSE06_MHz": [-8.0, -7.45, -6.3], "axis_of_b_in_HSE06": "0.05 0.87 0.50", "quadrupole_coupling_eQVzz/h_MHz": {"HSE06": 141, "DD-PBE0": 141, "r²SCAN": 135, "PBEsol": 135}, "η_in_HSE06": 0.39}, {"nucleus": "¹⁷O", "count": 1, "place_Å": "0.63 0.69 -1.21", "from_the_nearest_atom_with_the_most_spin_Å": 1.34, "neighbours": "1 N at 1.34 Å, 2 Hf at 2.23 to 2.50 Å and 1 In at 2.25 Å", "spin_on_each_atom": {"HSE06": 0.168, "DD-PBE0": 0.169, "r²SCAN": 0.169, "PBEsol": 0.18}, "spin_in_its_sphere_in_HSE06": {"s": 0.003, "p": 0.13}, "isotropic_a_MHz": {"HSE06": -20.5, "DD-PBE0": -19.1, "r²SCAN": -29.6, "PBEsol": -9.66}, "core's_part_of_a_in_HSE06_MHz": 24.3, "axial_b_MHz": {"HSE06": -31.7, "DD-PBE0": -31.7, "r²SCAN": -31.3, "PBEsol": -31.5}, "principal_values_in_HSE06_MHz": [-83.9, 12.4, 9.88], "axis_of_b_in_HSE06": "0.83 -0.31 0.46", "quadrupole_coupling_eQVzz/h_MHz": {"HSE06": -11.4, "DD-PBE0": -11.3, "r²SCAN": -11.3, "PBEsol": -10.5}, "η_in_HSE06": 0.22}, {"nucleus": "¹⁷O", "count": 1, "place_Å": "0.94 2.69 -0.42", "from_the_nearest_atom_with_the_most_spin_Å": 1.37, "neighbours": "1 N at 1.37 Å and 3 Hf at 2.24 to 2.38 Å", "spin_on_each_atom": {"HSE06": 0.108, "DD-PBE0": 0.11, "r²SCAN": 0.112, "PBEsol": 0.119}, "spin_in_its_sphere_in_HSE06": {"s": 0.002, "p": 0.079}, "isotropic_a_MHz": {"HSE06": -13.3, "DD-PBE0": -12.4, "r²SCAN": -20.7, "PBEsol": -5.89}, "core's_part_of_a_in_HSE06_MHz": 15.1, "axial_b_MHz": {"HSE06": -21.3, "DD-PBE0": -21.3, "r²SCAN": -21.2, "PBEsol": -21.2}, "principal_values_in_HSE06_MHz": [-55.8, 9.17, 6.74], "axis_of_b_in_HSE06": "0.85 -0.33 0.40", "quadrupole_coupling_eQVzz/h_MHz": {"HSE06": -12.3, "DD-PBE0": -12.2, "r²SCAN": -12.2, "PBEsol": -11.4}, "η_in_HSE06": 0.4}, {"nucleus": "¹⁷⁷Hf", "count": 1, "place_Å": "-0.67 4.30 -0.85", "from_the_nearest_atom_with_the_most_spin_Å": 3.1, "neighbours": "7 O at 2.03 to 2.31 Å", "spin_on_each_atom": {"HSE06": 0.009, "DD-PBE0": 0.009, "r²SCAN": 0.01, "PBEsol": 0.012}, "spin_in_its_sphere_in_HSE06": {"s": 0.001, "p": 0.001, "d": 0.006}, "isotropic_a_MHz": {"HSE06": 21.5, "DD-PBE0": 22.0, "r²SCAN": 23.1, "PBEsol": 26.3}, "axial_b_MHz": {"HSE06": 1.95, "DD-PBE0": 2.0, "r²SCAN": 1.98, "PBEsol": 2.38}, "principal_values_in_HSE06_MHz": [25.4, 19.7, 19.4], "axis_of_b_in_HSE06": "0.71 -0.69 0.16"}, {"nucleus": "¹⁷⁷Hf", "count": 1, "place_Å": "2.66 1.61 -1.37", "from_the_nearest_atom_with_the_most_spin_Å": 2.58, "neighbours": "7 O at 2.02 to 2.24 Å and 1 N at 2.58 Å", "spin_on_each_atom": {"HSE06": 0.001, "DD-PBE0": 0.001, "r²SCAN": 0.002, "PBEsol": 0.005}, "spin_in_its_sphere_in_HSE06": {"d": -0.001}, "isotropic_a_MHz": {"HSE06": 14.9, "DD-PBE0": 15.5, "r²SCAN": 15.9, "PBEsol": 19.8}, "axial_b_MHz": {"HSE06": 1.04, "DD-PBE0": 1.06, "r²SCAN": 1.03, "PBEsol": 1.22}, "principal_values_in_HSE06_MHz": [17.0, 14.3, 13.4], "axis_of_b_in_HSE06": "0.95 -0.03 0.30"}, {"nucleus": "¹⁷O", "count": 1, "place_Å": "-1.70 2.77 0.36", "from_the_nearest_atom_with_the_most_spin_Å": 2.52, "neighbours": "4 Hf at 2.11 to 2.26 Å", "spin_on_each_atom": {"HSE06": 0.018, "DD-PBE0": 0.019, "r²SCAN": 0.02, "PBEsol": 0.022}, "spin_in_its_sphere_in_HSE06": {"s": 0.001, "p": 0.014}, "isotropic_a_MHz": {"HSE06": -9.66, "DD-PBE0": -9.56, "r²SCAN": -10.7, "PBEsol": -9.11}, "core's_part_of_a_in_HSE06_MHz": 2.29, "axial_b_MHz": {"HSE06": -3.28, "DD-PBE0": -3.31, "r²SCAN": -3.61, "PBEsol": -3.66}, "principal_values_in_HSE06_MHz": [-16.2, -6.41, -6.35], "axis_of_b_in_HSE06": "0.80 -0.51 -0.30", "quadrupole_coupling_eQVzz/h_MHz": {"HSE06": -1.09, "DD-PBE0": -1.08, "r²SCAN": -1.08, "PBEsol": -1.04}, "η_in_HSE06": 0.63}, {"nucleus": "¹⁷⁷Hf", "count": 1, "place_Å": "-1.05 1.37 1.81", "from_the_nearest_atom_with_the_most_spin_Å": 2.43, "neighbours": "6 O at 2.06 to 2.16 Å and 1 N at 2.43 Å", "spin_on_each_atom": {"HSE06": -0.005, "DD-PBE0": -0.004, "r²SCAN": -0.005, "PBEsol": -0.002}, "spin_in_its_sphere_in_HSE06": {"p": -0.001, "d": -0.004}, "isotropic_a_MHz": {"HSE06": -8.49, "DD-PBE0": -8.24, "r²SCAN": -9.4, "PBEsol": -6.75}, "axial_b_MHz": {"HSE06": -0.78, "DD-PBE0": -0.77, "r²SCAN": -0.87, "PBEsol": -0.62}, "principal_values_in_HSE06_MHz": [-10.1, -7.82, -7.6], "axis_of_b_in_HSE06": "0.69 -0.22 -0.69"}], "agreement_between_methods": {"about": "Each is against HSE06. The overlap is 1 − Σ|s − s′|/Σ(|s| + |s′|) over all atoms, and is 1 where their spins are the same. The counts and the mean are over the shells above that have a principal value of 5 MHz or more in HSE06, and the mean is of the changes' sizes, in the principal value whose axis lies nearest to that of HSE06's largest. DD-PBE0 has nearly HSE06's share of exact exchange in this host, so their agreement is little test.", "DD-PBE0": {"overlap_of_the_atoms'_spins": 0.99, "shells_with_the_same_sign_of_a": "8 of 8", "same_strongest_shell": true, "mean_change_in_the_largest_principal_value_percent": 2}, "r²SCAN": {"overlap_of_the_atoms'_spins": 0.98, "shells_with_the_same_sign_of_a": "8 of 8", "same_strongest_shell": true, "mean_change_in_the_largest_principal_value_percent": 12}, "PBEsol": {"overlap_of_the_atoms'_spins": 0.93, "shells_with_the_same_sign_of_a": "8 of 8", "same_strongest_shell": true, "mean_change_in_the_largest_principal_value_percent": 17}}, "host_crystal": {"space_group": "P2_1/c", "primitive_cell_Å": ["5.1136 0.0000 -0.0068", "0.0000 5.1816 0.0000", "-0.8647 0.0000 5.2237"], "supercell_matrix": [[-1, 2, -1], [1, 2, 1], [2, -1, -1]], "nearest_image_Å": 12.4}, "run_times": ["a rough start in PBEsol or PBEsol+U, an HSE06 relaxation, and the couplings in HSE06 and then in the three other methods, in VASP (144 atoms): 6,092 s on 16 vCPUs (Intel Xeon)."]}